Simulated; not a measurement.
{"property": "core-level binding energies and their shifts (XPS)", "surface": "Si(100)-(2×1), with one F on each dimer atom", "species": "NF3 (nitrogen trifluoride), after a reaction on the surface. It is split into N (bonded to the surface's Si) and 3 × F (bonded to the surface's Si). Within the adsorbate 3 F–N bonds opened. Within the slab 1 Si–Si bond opened.", "structure_from": "r²SCAN+rVV10 in our DFT code relaxed it, after a search with a learned potential. That search was for the whole adsorbate and met this product on the way, so other products may lie lower, and the barrier to it wasn't calculated. In that functional it lies at -12.57 eV from the clean slab and the free adsorbate.", "series": ["Core levels of the products of the adsorption of fluorinating gases on Si(100)-(2×1), with one F on each dimer atom, changing the gas", "Core levels of the products of the adsorption of the compounds MF3 on Si(100)-(2×1), with one F on each dimer atom, changing the central atom M", "Core levels of the products of the adsorption of NF3 on Si(100), changing how the surface is ended"], "slab": "The slab was cut from the bulk crystal, with 7 atomic layers and an H-capped back. The lowest 2 layers and their H are held. Here its cell has 56 Si, 16 H, 11 F and N in all, on 1.18 nm², which makes 0.85 of the added species per nm².", "definition": "A binding energy is the energy that takes one electron out of that atom's core shell, with the other electrons relaxed and the nuclei held, as in the main line of an X-ray photoelectron spectrum (XPS). It counts from the clean face's vacuum level, with the substrate's own lines held where they are on the clean face, as spectra are aligned in practice. A measured spectrum counts from the sample's Fermi level, and so lies several eV lower, so it's the distances between the lines here, the substrate's included, that compare with one. A shift is this line less the other, so that a positive one is a higher binding energy. Its initial-state part is the change in the depth of the shell's Kohn–Sham level without a hole, and its final-state part is the rest, which is negative where the hole is better screened. Satellites, multiplets and vibrations are left out.", "method": "Plane-wave PAW DFT in VASP 6.6.1, in r²SCAN, HSE06 and PBEsol, all on that one structure, with a cutoff of 450 eV, real-space projectors, Gaussian smearing of 0.05 eV, a shifted 2×2 mesh, and the Coulomb kernel cut off across the vacuum. The PAW files are Si_GW, H, F and N_GW. Each energy is the difference of two self-consistent total energies, with and without the hole (ΔSCF). The hole is spherical and has no spin, and the rest of the core is frozen. The runs have no spin. The electron leaves the slab. Our own classical correction turns the thin slab, with a hole in every cell, into a thick solid with one hole. It treats the hole as a charge in a layered dielectric (after Komsa and Pasquarello, Phys. Rev. Lett. 110, 095505, 2013), whose permittivity is the slab's own answer to a field in r²SCAN. With a hole the bands' fillings are held, with few or no empty bands, so VASP's warnings of too few bands and of their order are expected. The energy is minimised until a step gains under 3 meV, or for at most 16 steps (twice, if those still gain over 30), in PBEsol from the ground state's orbitals, and then in each other functional from the last one's. That aims at the state which grows out of the ground state, though where the hole pulls an empty level down, electrons can drift into it. HSE06 took one point of that mesh, plus r²SCAN's change from there to the whole mesh. Charges are Bader's, from critic2, and count the hole's own. They're only a rough guide to a shift, since a hole makes its atom's basin swell, and the border between two atoms of one element moves easily. So a species' gain of Bader electrons overstates what the hole draws from the slab, most of all where its atom is bonded to the surface. A bond here is a distance within about 0.4 Å of the sum of two covalent radii.", "scale": "The calculation gives only differences, so each functional is made to match one measured line of each element, which no shift depends on: F 1s at 694.31 eV in HF gas (as given by Beach, 1985); N 1s at 405.52 eV in NH3 gas (as given by Jana and Herbert, 2023); Si 2p3/2 at 107.1 eV in SiH4 gas (our estimate from the 107.3 eV that Ozaki et al., 2016 give for Si 2p, which we take for the doublet's centre).", "known_errors": "Our lab check was on bare and ended faces of Si, Ge, diamond and SiC, small organic molecules on Si and Ge, and bare III–V faces. r²SCAN missed 31 measured shifts between two lines of one element in one sample by 0.12 eV on average, or 25% of their mean size (HSE06 by 0.12 eV and PBEsol by 0.14 eV), and by 0.6 at most, and had the right sign in 24 of the 25 of 0.2 eV or more. It missed 6 distances between lines of unlike elements by 0.17 eV on average, or 0.06% (HSE06 by 0.16 eV and PBEsol by 0.24 eV), and by 0.3 at most. In a change of those from one species or surface to another it missed by 0.23 eV, or 25% of the changes' mean size. That met our own marks. On the molecules by which we chose the PAW files, r²SCAN's shifts differed on average from those of all-electron PySCF, whose whole core relaxes, by 0.03 eV for F (3%; 8 molecules; 0.01 eV in the final-state part alone), 0.04 eV for N (1%; 8 molecules; 0.02 eV in the final-state part alone) and 0.18 eV for Si (7%; 6 molecules; 0.11 eV in the final-state part alone). In tests on a few insulators and semiconductors, a line moved by 0.03 eV on average and 0.16 at most with the holes twice as far apart, at the same coverage (21 holes, in PBEsol); by 0.03 eV on average and 0.10 at most with a thicker slab (9 holes, in PBEsol); by 0.01 eV on average and 0.08 at most with a finer k-mesh (15 holes, in PBEsol); by 0.03 eV on average and 0.13 at most with a cutoff of 600 eV and exact projectors (9 holes, in r²SCAN). No shift of a surface species from a free molecule was checked against measurements, and such a one also has the error of the face's vacuum level. The lines are for this coverage, and include the field of the species in the other cells. In three PBEsol tests outside metals, a quarter of the coverage moved a line by 0.14 to 0.37 eV, or 14 to 27% of the species' change to the vacuum level. A line also depends on its structure: bonds 0.02 Å shorter moved one molecule's Hf 4f by 0.22 eV.", "substrate": {"about": "Its own lines are of a hole on one atom near the clean slab's middle, which is only 6 Å under its outermost atoms, moved by their initial-state shifts to the mean of that element's atoms there.", "binding_energy_eV": {"Si 2p3/2": {"r²SCAN": 105.54, "HSE06": 105.72, "PBEsol": 105.63}}, "standard_deviation_of_those_atoms'_levels_in_r²SCAN_eV": {"Si": 0.11}, "electronic_permittivity_in_the_slab's_middle_in_r²SCAN": 11.4, "change_of_the_vacuum_level_from_the_clean_face's_in_r²SCAN_eV": -0.08}, "lines": [{"line": "F 1s", "atom": "F1", "which_is": "F, bonded to Si of the surface", "atoms_like_it_with_itself": 3, "bond_lengths_ang": {"surface Si": [1.56]}, "height_over_the_clean_face's_outermost_heavy_atom_ang": 0.8, "binding_energy_eV": {"r²SCAN": 693.09, "HSE06": 693.07, "PBEsol": 692.97}, "shifts": [{"from": "free NF3's F bonded to N", "eV": {"r²SCAN": -1.71, "HSE06": -1.79, "PBEsol": -1.8}, "initial-state_part_in_r²SCAN_eV": -0.74, "final-state_part_in_r²SCAN_eV": -0.97}], "in_r²SCAN": {"bader_charge_without_and_with_the_hole_e": [-0.82, 0.01], "species'_gain_of_bader_electrons_with_the_hole": 0.17, "range_of_the_like_atoms'_initial-state_shifts_from_this_one_eV": [-0.01, 0.31], "correction_for_the_hole's_images_already_included_eV": 2.82}}, {"line": "N 1s", "atom": "N2", "which_is": "N, bonded to 3 Si of the surface", "atoms_like_it_with_itself": 1, "bond_lengths_ang": {"surface Si": [1.71, 1.81, 1.82]}, "height_over_the_clean_face's_outermost_heavy_atom_ang": -2.0, "binding_energy_eV": {"r²SCAN": 404.02, "HSE06": 404.15, "PBEsol": 404.05}, "shifts": [{"from": "free NF3's N bonded to 3 F", "eV": {"r²SCAN": -10.18, "HSE06": -10.37, "PBEsol": -10.08}, "initial-state_part_in_r²SCAN_eV": -6.05, "final-state_part_in_r²SCAN_eV": -4.13}], "in_r²SCAN": {"bader_charge_without_and_with_the_hole_e": [-2.25, -1.72], "species'_gain_of_bader_electrons_with_the_hole": 0.41, "correction_for_the_hole's_images_already_included_eV": 2.32}}, {"line": "Si 2p3/2", "atom": "Si3", "which_is": "surface Si bonded to F, and to 2 F and N of the species", "atoms_like_it_with_itself": 1, "bond_lengths_ang": {"F": [1.58], "species F": [1.56, 1.58], "species N": [1.71]}, "height_over_the_clean_face's_outermost_heavy_atom_ang": -0.4, "binding_energy_eV": {"r²SCAN": 109.75, "HSE06": 109.85, "PBEsol": 109.42}, "shifts": [{"from": "the substrate's own line", "eV": {"r²SCAN": 4.2, "HSE06": 4.13, "PBEsol": 3.78}, "initial-state_part_in_r²SCAN_eV": 1.91, "final-state_part_in_r²SCAN_eV": 2.29}], "in_r²SCAN": {"bader_charge_without_and_with_the_hole_e": [3.21, 3.42], "correction_for_the_hole's_images_already_included_eV": 2.58}}, {"line": "Si 2p3/2", "atom": "Si4", "which_is": "surface Si bonded to 3 Si, and to N of the species", "atoms_like_it_with_itself": 2, "bond_lengths_ang": {"Si": [2.36, 2.37, 2.44], "species N": [1.81]}, "height_over_the_clean_face's_outermost_heavy_atom_ang": -2.7, "binding_energy_eV": {"r²SCAN": 106.45, "HSE06": 106.64, "PBEsol": 106.45}, "shifts": [{"from": "the substrate's own line", "eV": {"r²SCAN": 0.91, "HSE06": 0.92, "PBEsol": 0.82}, "initial-state_part_in_r²SCAN_eV": 0.7, "final-state_part_in_r²SCAN_eV": 0.21}], "in_r²SCAN": {"bader_charge_without_and_with_the_hole_e": [0.82, -0.37], "correction_for_the_hole's_images_already_included_eV": 2.23}}, {"line": "Si 2p3/2", "atom": "Si5", "which_is": "surface Si bonded to F and 2 Si, and to F of the species", "atoms_like_it_with_itself": 1, "bond_lengths_ang": {"F": [1.6], "Si": [2.34, 2.34], "species F": [1.59]}, "height_over_the_clean_face's_outermost_heavy_atom_ang": -1.5, "binding_energy_eV": {"r²SCAN": 107.73, "HSE06": 107.88, "PBEsol": 107.59}, "shifts": [{"from": "the substrate's own line", "eV": {"r²SCAN": 2.19, "HSE06": 2.16, "PBEsol": 1.95}, "initial-state_part_in_r²SCAN_eV": 1.24, "final-state_part_in_r²SCAN_eV": 0.95}], "in_r²SCAN": {"bader_charge_without_and_with_the_hole_e": [1.53, 0.91], "correction_for_the_hole's_images_already_included_eV": 2.32}}], "agreement_of_the_functionals": {"shifts_whose_sign_they_agree_on": 5, "shifts_whose_sign_they_disagree_on": 0, "their_mean_span": "0.23 eV, or 6% of the shifts' mean size"}, "clean_face's_top_atoms'_binding_energies_in_r²SCAN_eV": ["F bonded to Si, 0.0 Å deep: 691.65", "Si bonded to F and 3 Si, 1.5 Å deep: 106.64", "Si bonded to 4 Si, 2.7 Å deep: 105.44"], "structure": {"about": "In Å, with z along the outward normal. The atoms with lines are numbered, and the rest of the species and the slab's nearest atoms follow.", "cell_ang": [[10.872, 0.0, 0.0], [0.0, 10.872, 0.0], [0.0, 0.0, 22.0]], "atoms": ["F1 0.00 0.00 0.00", "N2 -0.21 0.20 -2.75", "Si3 -0.71 0.70 -1.20", "Si4 -1.31 -1.01 -3.54", "Si5 2.55 -2.56 -2.25", "F 1.76 -1.77 -1.12", "F -0.44 2.25 -1.06", "F -2.26 0.43 -1.06", "F 3.55 -3.56 -1.49", "Si 1.00 1.30 -3.54", "Si 1.12 -3.87 -3.55", "Si 3.86 -1.12 -3.55", "Si -0.14 -2.48 -4.96", "Si -2.92 0.21 -4.78", "Si -2.29 -2.88 -2.31", "F -3.13 3.12 -0.77", "F 2.52 2.67 -0.79", "Si -0.22 2.91 -4.78", "Si -1.62 4.34 -3.49", "F -2.68 -2.53 -0.79", "Si -3.45 3.44 -2.31", "Si 2.47 0.13 -4.97", "Si 2.87 2.28 -2.31", "F -0.29 -5.08 -0.80"]}, "run_times": ["the ground state of a slab in VASP, in PBEsol and then r²SCAN, with its answer to a field (84 atoms): 975 s on 16 vCPUs (Intel Xeon).", "the ground state of a slab in VASP, in PBEsol and then r²SCAN and then HSE06 (84 atoms): 584 s on 16 vCPUs (AMD EPYC).", "a core hole of a slab in VASP, in PBEsol and then r²SCAN, 5 runs (84 atoms): 241 to 384 s each on 16 vCPUs (AMD EPYC, Intel Xeon).", "a core hole of a slab in VASP, in PBEsol and then r²SCAN and then HSE06, 5 runs (84 atoms): 354 to 748 s each on 16 vCPUs (AMD EPYC, Intel Xeon)."]}